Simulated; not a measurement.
{"formula": "TmVO3", "space_group": "Pnma", "property": "phonon spectrum", "method": {"name": "harmonic phonons by finite displacements in r²SCAN+U", "program": "Our DFT code for the forces and phonopy 4.13 for the interpolation, with our own scripts for the force constants and sums", "known_error": "In our tests of r²SCAN on magnetic insulators, mostly with a U, the highest optical frequency at Γ, without any longitudinal shift, was typically 1% from the measured one and at worst 35% (17 crystals), and the entropy, which lacks the spins' part, up to 22% too low (4)."}, "notes": ["The force constants are from frozen waves at 8 distinct wavevectors, on a superlattice that is at least 10 Å across.", "The LO–TO splitting is from Born charges and ε∞ found by perturbation theory in our DFT code with PBEsol+U, on the crystal as relaxed in PBEsol+U, with a U of 2.4 eV on V, so the longitudinal modes and the highest frequency are less sure than the rest.", "The optical frequencies at Γ are without the shift of the longitudinal modes.", "The sums over the modes are given whether or not the crystal survives to each temperature, and leave out anharmonicity, thermal expansion and the spins' part.", "The sums also lack the part of the 4f electrons that are held in the core.", "An instability between the calculated wavevectors could be missed, as could a weak one to a uniform strain.", "The Debye temperature is that of a Debye spectrum with the same mean frequency, and can lie far from the usual one, which rests on the sound waves.", "The dispersion's lines are in the reciprocal axes of the conventional cell, and run from Γ up to the wave that doubles the primitive cell. A point with * is interpolated, which is least sure for the lowest branches, and can make a real mode imaginary. At ζ = 0 the longitudinal modes have their shift for that direction.", "Wavevectors q are in the reciprocal axes of the conventional cell.", "Our tests of these vibrations against measurement had no crystal with a partly filled 4f shell in the core.", "The remaining notes are on the crystal's structure and ground state.", "Tm is calculated as trivalent, with its 4f electrons held in the core, so their moment and levels are left out. Its PAW file is pslibrary's, regenerated with an added f projector that was set by agreement with VASP.", "Tm's empty 4f level may really lie below the conduction band, and narrow the gap.", "In our tests on oxides, the gap in r²SCAN with a U missed measured ones by 0.5 eV on average, and was about as often too wide as too narrow.", "r²SCAN+U can choose the wrong magnetic order, or give one to a crystal that really has none."], "structure": {"cell": {"a": 5.566, "b": 7.488, "c": 5.223}, "sites": [["Tm", "4c", 0.0742, 0.25, 0.4745], ["V", "4a", 0, 0, 0], ["O", "4c", 0.4556, 0.25, 0.6237], ["O", "8d", 0.1991, 0.5622, 0.6826]], "relaxed_in": "r²SCAN+U (U = 1 eV on V)", "starting_structure": "a calculated one from the Materials Project"}, "values": {"has_imaginary_modes": false, "highest_frequency_cm-1": 710, "optical_frequencies_at_gamma_cm-1": [72, 104, 112, 113, 115, 123, 130, 135, 157, 164, 174, 181, 198, 214, 230, 254, 275, 277, 283, 301, 305, 317, 331, 332, 335, 347, 350, 362, 362, 362, 369, 374, 383, 400, 408, 415, 440, 457, 459, 462, 488, 491, 498, 508, 518, 523, 524, 537, 540, 540, 541, 547, 566, 569, 665, 678, 702], "highest_longitudinal_frequency_at_gamma_cm-1": 710, "frequencies_at_zone_boundary_cm-1": {"q = (0, 1/2, 0)": [61, 61, 75, 75, 94, 94, 106, 106, 131, 131, 146, 146, 172, 172, 206, 206, 234, 234, 264, 264, 278, 278, 290, 290, 318, 318, 333, 333, 357, 357, 369, 369, 369, 369, 389, 389, 404, 404, 427, 427, 476, 476, 482, 482, 503, 503, 523, 523, 523, 523, 525, 525, 552, 552, 553, 553, 680, 680, 695, 695], "q = (1/2, 1/2, 0)": [76, 76, 76, 76, 104, 104, 104, 104, 134, 134, 134, 134, 213, 213, 213, 213, 259, 259, 259, 259, 279, 279, 279, 279, 296, 296, 296, 296, 357, 357, 357, 357, 382, 382, 382, 382, 421, 421, 421, 421, 454, 454, 454, 454, 517, 517, 517, 517, 531, 531, 531, 531, 550, 550, 550, 550, 703, 703, 703, 703], "q = (1/2, 0, 0)": [78, 78, 83, 83, 102, 102, 114, 114, 128, 128, 137, 137, 168, 168, 232, 232, 240, 240, 265, 265, 270, 270, 290, 290, 298, 298, 317, 317, 343, 343, 346, 346, 383, 383, 393, 393, 410, 410, 432, 432, 447, 447, 475, 475, 491, 491, 525, 525, 529, 529, 543, 543, 552, 552, 559, 559, 693, 693, 703, 703], "q = (1/2, 0, 1/2)": [79, 79, 83, 83, 98, 98, 99, 99, 124, 124, 166, 166, 181, 181, 216, 216, 227, 227, 240, 240, 253, 253, 288, 288, 290, 290, 328, 328, 339, 339, 372, 372, 376, 376, 401, 401, 432, 432, 437, 437, 444, 444, 471, 471, 494, 494, 512, 512, 527, 527, 537, 537, 546, 546, 586, 586, 667, 667, 685, 685], "q = (0, 0, 1/2)": [81, 81, 88, 88, 94, 94, 98, 98, 123, 123, 145, 145, 172, 172, 235, 235, 237, 237, 254, 254, 255, 255, 298, 298, 310, 310, 324, 324, 337, 337, 352, 352, 387, 387, 393, 393, 402, 402, 442, 442, 452, 452, 482, 482, 488, 488, 502, 502, 525, 525, 537, 537, 550, 550, 581, 581, 677, 677, 695, 695], "q = (1/2, 1/2, 1/2)": [87, 87, 87, 87, 96, 96, 96, 96, 137, 137, 137, 137, 214, 214, 214, 214, 234, 234, 234, 234, 262, 262, 262, 262, 314, 314, 314, 314, 350, 350, 350, 350, 403, 403, 403, 403, 432, 432, 432, 432, 446, 446, 446, 446, 513, 513, 513, 513, 525, 525, 525, 525, 560, 560, 560, 560, 684, 684, 684, 684], "q = (0, 1/2, 1/2)": [89, 89, 93, 93, 101, 101, 102, 102, 111, 111, 129, 129, 215, 215, 222, 222, 248, 248, 251, 251, 273, 273, 279, 279, 304, 304, 307, 307, 345, 345, 357, 357, 388, 388, 390, 390, 416, 416, 433, 433, 464, 464, 469, 469, 494, 494, 496, 496, 527, 527, 529, 529, 544, 544, 586, 586, 689, 689, 694, 694]}, "dispersion_cm-1": {"(ζ, 0, 0)": {"ζ = 0": [0, 0, 0, 72, 104, 112, 113, 115, 123, 130, 135, 157, 164, 174, 181, 198, 230, 231, 254, 277, 283, 288, 301, 308, 317, 331, 332, 335, 347, 350, 362, 362, 362, 369, 374, 400, 408, 415, 439, 440, 457, 459, 462, 491, 498, 508, 514, 518, 523, 524, 537, 540, 541, 547, 553, 566, 665, 678, 702, 710], "ζ = 1/4*": [46, 53, 77, 92, 104, 108, 108, 109, 115, 133, 133, 152, 159, 181, 200, 215, 226, 230, 255, 264, 284, 293, 297, 306, 306, 315, 317, 331, 343, 346, 356, 362, 369, 377, 378, 400, 410, 415, 421, 447, 450, 450, 469, 486, 488, 509, 517, 517, 524, 529, 542, 542, 550, 552, 557, 557, 676, 688, 702, 709], "ζ = 1/2": [78, 78, 83, 83, 102, 102, 114, 114, 128, 128, 137, 137, 168, 168, 232, 232, 240, 240, 265, 265, 270, 270, 290, 290, 298, 298, 317, 317, 343, 343, 346, 346, 383, 383, 393, 393, 410, 410, 432, 432, 447, 447, 475, 475, 491, 491, 525, 525, 529, 529, 543, 543, 552, 552, 559, 559, 693, 693, 703, 703]}, "(0, ζ, 0)": {"ζ = 0": [0, 0, 0, 72, 104, 112, 113, 115, 123, 130, 135, 164, 174, 181, 190, 199, 214, 230, 254, 275, 277, 283, 301, 305, 331, 332, 335, 347, 348, 350, 362, 362, 362, 369, 374, 383, 400, 415, 440, 457, 459, 462, 488, 488, 491, 498, 508, 518, 523, 524, 537, 540, 541, 547, 566, 569, 665, 670, 678, 702], "ζ = 1/4*": [32, 41, 63, 74, 101, 101, 104, 112, 129, 132, 137, 157, 174, 177, 200, 204, 212, 249, 254, 266, 273, 279, 290, 308, 322, 332, 333, 334, 356, 357, 358, 363, 369, 376, 377, 385, 406, 408, 427, 446, 466, 469, 485, 493, 496, 503, 509, 520, 523, 524, 528, 536, 546, 548, 562, 562, 673, 675, 684, 701], "ζ = 1/2": [61, 61, 75, 75, 94, 94, 106, 106, 131, 131, 146, 146, 172, 172, 206, 206, 234, 234, 264, 264, 278, 278, 290, 290, 318, 318, 333, 333, 357, 357, 369, 369, 369, 369, 389, 389, 404, 404, 427, 427, 476, 476, 482, 482, 503, 503, 523, 523, 523, 523, 525, 525, 552, 552, 553, 553, 680, 680, 695, 695]}, "(0, 0, ζ)": {"ζ = 0": [0, 0, 0, 72, 104, 112, 113, 115, 123, 132, 135, 157, 164, 174, 198, 214, 217, 230, 254, 275, 277, 283, 301, 305, 317, 332, 332, 337, 350, 358, 362, 362, 362, 369, 374, 383, 400, 408, 431, 440, 459, 462, 488, 491, 498, 508, 518, 518, 523, 527, 537, 540, 540, 541, 547, 569, 665, 674, 678, 702], "ζ = 1/4*": [45, 49, 83, 91, 92, 109, 109, 112, 116, 122, 130, 158, 159, 194, 209, 216, 218, 226, 254, 256, 279, 280, 294, 303, 314, 325, 325, 328, 352, 353, 354, 354, 372, 383, 384, 386, 402, 414, 421, 441, 457, 470, 477, 484, 486, 496, 505, 521, 524, 527, 535, 537, 538, 552, 566, 578, 676, 678, 678, 702], "ζ = 1/2": [81, 81, 88, 88, 94, 94, 98, 98, 123, 123, 145, 145, 172, 172, 235, 235, 237, 237, 254, 254, 255, 255, 298, 298, 310, 310, 324, 324, 337, 337, 352, 352, 387, 387, 393, 393, 402, 402, 442, 442, 452, 452, 482, 482, 488, 488, 502, 502, 525, 525, 537, 537, 550, 550, 581, 581, 677, 677, 695, 695]}}, "density_of_states": {"bin_width_cm-1": 40, "percent_of_modes": [0, 3, 11, 6, 3, 6, 7, 8, 6, 8, 7, 7, 7, 11, 3, 0, 1, 6]}, "mean_frequency_cm-1": 351, "mean_frequency_by_element_cm-1": {"Tm": 129, "V": 316, "O": 436}, "debye_temperature_of_the_mean_frequency_K": 673, "widest_gap_cm-1": 79, "branch_groups": [{"branches": 56, "range_cm-1": [0, 586], "kinetic_energy_percent": {"O": 58, "Tm": 21, "V": 21}}, {"branches": 4, "range_cm-1": [665, 710], "kinetic_energy_percent": {"O": 93}}], "zero_point_energy_meV_per_atom": 65.3, "vibrational_free_energy_meV_per_atom": {"50 K": 65, "100 K": 64, "200 K": 55, "298 K": 39, "600 K": -47, "1000 K": -217}, "vibrational_entropy_J_per_K_mol_atoms": {"50 K": 1.3, "100 K": 4.6, "200 K": 12.3, "298 K": 19.2, "600 K": 34.3, "1000 K": 46.5}, "isochoric_heat_capacity_J_per_K_mol_atoms": {"50 K": 2.8, "100 K": 7.4, "200 K": 15.1, "298 K": 19.3, "600 K": 23.2, "1000 K": 24.3}, "isochoric_specific_heat_at_298_K_J_per_g_K": 0.359, "mean_on_site_force_constant_N_per_m": {"Tm": 222, "V": 340, "O": 199}, "rms_displacement_along_one_axis_at_298_K_Å": {"Tm": 0.066, "V": 0.056, "O": 0.074}, "rms_displacement_along_one_axis_at_0_K_Å": {"Tm": 0.031, "V": 0.035, "O": 0.054}, "rms_displacement_by_axis_at_298_K_Å": {"Tm": {"a": 0.058, "b": 0.071, "c": 0.067}, "V": {"a": 0.054, "b": 0.057, "c": 0.057}, "O": {"a": 0.07, "b": 0.077, "c": 0.074}}}, "ground_state": {"method": "r²SCAN+U", "program": "our DFT code", "energy_above_hull_meV_per_atom": 0, "magnetic_order_without_4f_moments": "antiferromagnetic"}, "notes_on_the_results": {"notes": ["The zone's boundary is listed only where a wave doubles the cell. The softest mode there has 71% of its kinetic energy on Tm, 15% on O and 14% on V, and moves the atoms mostly along c. Tm moves furthest.", "The forces are those of its calculated antiferromagnetic order at 0 K."]}, "run_times": {"this_property": ["Our DFT code, r²SCAN+U single point, 81 runs (spin-polarised): from 24 s (20 atoms, 128 k-points) to 2.8 min (40 atoms, 64 k-points) on 16 vCPUs (AMD EPYC), summing to 2.5 h.", "Our DFT code, PBEsol+U single point, 4 runs (20 atoms, spin-polarised): from 13 s (24 k-points, light settings) to 34 s (54 k-points) on 4 vCPUs (AMD EPYC), summing to 97 s.", "Our DFT code, PBEsol+U single point (20 atoms, 200 k-points, spin-polarised): 26 s on 16 vCPUs (AMD EPYC).", "Our DFT code, PBEsol+U search for the lowest filling of the orbitals, 2 runs (20 atoms, 18 k-points, spin-polarised, light settings): 14 to 90 s each on 4 vCPUs (AMD EPYC).", "Our DFT code, PBEsol+U relaxation (20 atoms, 54 k-points, spin-polarised, 7 steps): 58 s on 16 vCPUs (AMD EPYC).", "Our DFT code, PBEsol+U single point with band energies, 3 runs (20 atoms, 200 k-points, spin-polarised): from 28 s (bands at 42 k-points) to 37 s (bands at 101 k-points) on 16 vCPUs (AMD EPYC), summing to 93 s.", "Our DFT code, PBEsol+U DFPT permittivity and Born charges with their ground state (20 atoms, 96 k-points, 384-point k-mesh for the field's response in a reduced basis, spin-polarised): 6.4 min on 16 vCPUs (AMD EPYC).", "phonopy, phonon spectrum and thermal properties from given force constants (20 atoms): 5 s on 4 vCPUs (AMD EPYC).", "phonopy, phonon density of states from given force constants (20 atoms): 3 s on 4 vCPUs (AMD EPYC).", "phonopy, phonon dispersion from given force constants (20 atoms): 2 s on 4 vCPUs (AMD EPYC).", "Together these used 42 vCPU-hours."]}}